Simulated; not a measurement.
{"series": "Competing phases: rutile TiO₂ with n times 2 Gd for Ti and 1 O vacancy, in the lowest arrangement found, stress-free", "what_changes": "the share", "about": "These values are gathered from the members' own records, and the series may have further members that aren't given here. A pair of members is compared in the methods that have both. The methods disagree on it if two put it in opposite orders, each by more than any stated margin, and it's otherwise too close to tell if one is within that margin. Signs are counted likewise. A percentage is null where the mean size is within the margin. Agreement between methods doesn't show that they're right.", "quantities": [{"quantity": "the anatase phase's energy over the rutile one's, in meV per formula unit", "methods_and_checks": [{"for": ["n = 0"], "about": "DFT in VASP at 0 K, in small ordered cells, from structures that the learned potential PET-MAD proposed. Each functional has its own relaxations, but for HSE06, which is on the r²SCAN+rVV10 structures. Of the checks against measurements that bear on such cells, r²SCAN+rVV10 passed none and missed 1, as the members' records say. Every method here puts undoped anatase, brookite and α-PbO₂-type TiO₂ below rutile, though all three are measured to lie above it."}, {"for": ["n = 1 in 16 formula units, Ti₁₄Gd₂O₃₁", "n = 1 in 12 formula units, Ti₁₀Gd₂O₂₃", "n = 1 in 8 formula units, Ti₆Gd₂O₁₅"], "about": "DFT in VASP at 0 K, in small ordered cells, from structures that the learned potential PET-MAD proposed. Each functional has its own relaxations, but for HSE06, which is on the r²SCAN+rVV10 structures. Of the checks against measurements that bear on such cells, r²SCAN+rVV10 passed none and missed 1, as the members' records say. A doped cell is one arrangement in one shape of cell, either of which can decide the sign of a change. Every method here puts undoped anatase, brookite and α-PbO₂-type TiO₂ below rutile, though all three are measured to lie above it."}], "members": [{"member": "n = 0", "r²SCAN+rVV10": -4.3, "PBEsol": -62.8, "LDA": -34.6, "HSE06": -91.3}, {"member": "n = 1 in 16 formula units, Ti₁₄Gd₂O₃₁", "note": "As the cell repeats, its added Gd atoms form endless rows of sites under 4.7 Å apart. The rutile cell is partly rebuilt, since its framework has 1 bond that the ideal phase lacks. The anatase cell ends in another form in PBEsol than in r²SCAN+rVV10 and the LDA, so their values are for different structures, in which some distances differ by about 1.5 Å or more, even at one volume. From some starts the learned potential relaxed the anatase cell into another structure, which it put about 27 meV per formula unit lower, so that cell is probably only metastable. The anatase cell may be better seen as another phase, since in r²SCAN+rVV10 and the LDA 3 of its Ti's octahedra have twisted into trigonal prisms. The anatase cell is partly rebuilt, since in r²SCAN+rVV10 its framework has 11 bonds that the ideal phase lacks. The anatase cell is partly rebuilt, since in the LDA its framework has 12 bonds that the ideal phase lacks. The functionals end in different forms of the anatase cell, whose framework's bonds number 97 in r²SCAN+rVV10, 92 in PBEsol and 99 in the LDA. HSE06's energy for the anatase cell isn't for the form that r²SCAN+rVV10 kept, but for another of that functional's relaxed forms, which HSE06 puts 83 meV per formula unit lower. ", "r²SCAN+rVV10": -20.4, "PBEsol": -49.0, "LDA": -45.0, "HSE06": -85.8}, {"member": "n = 1 in 12 formula units, Ti₁₀Gd₂O₂₃", "note": "As the cell repeats, its added Gd atoms form endless sheets of sites under 4.7 Å apart. The rutile cell is partly rebuilt, since its framework has 2 bonds that the ideal phase lacks. The anatase cell ends in another form in the LDA than in r²SCAN+rVV10 and PBEsol, so their values are for different structures, in which some distances differ by about 1.7 Å or more, even at one volume. The anatase cell may be better seen as another phase, since in r²SCAN+rVV10 and PBEsol 2 of its Ti's octahedra have twisted into trigonal prisms. The anatase cell may be better seen as another phase, since in the LDA 4 of its Ti's octahedra have twisted into trigonal prisms. The anatase cell is partly rebuilt, since in r²SCAN+rVV10, PBEsol and the LDA its framework has 6 bonds that the ideal phase lacks. The anatase cell is at the edge of what counts as that phase, since in r²SCAN+rVV10 its bonds or its shape have changed by more than the search itself allowed. ", "r²SCAN+rVV10": -64.1, "PBEsol": -82.5, "LDA": -81.9, "HSE06": -85.6}, {"member": "n = 1 in 8 formula units, Ti₆Gd₂O₁₅", "note": "As the cell repeats, its added Gd atoms form endless sheets of sites under 4.7 Å apart. The anatase cell ends in another form in r²SCAN+rVV10 than in PBEsol and the LDA, so their values are for different structures, in which some distances differ by about 0.6 Å or more, even at one volume. From one start PBEsol relaxed the anatase cell into another structure, 156 meV per formula unit lower. From some starts the learned potential relaxed the anatase cell into another structure, which it put about 118 meV per formula unit lower, so that cell is probably only metastable. The anatase cell may be better seen as another phase, since in PBEsol and the LDA 1 of its Ti's octahedra has twisted into a trigonal prism. The anatase cell is partly rebuilt, since in r²SCAN+rVV10 its framework has 6 bonds that the ideal phase lacks. The anatase cell is partly rebuilt, since in PBEsol its framework has 4 bonds that the ideal phase lacks. The anatase cell is partly rebuilt, since in the LDA its framework has 5 bonds that the ideal phase lacks. The anatase cell is at the edge of what counts as that phase, since in r²SCAN+rVV10 its bonds or its shape have changed by more than the search itself allowed. ", "r²SCAN+rVV10": -130.7, "PBEsol": -112.0, "LDA": -131.2}], "agreement": {"margin": 1.5, "all methods": {"on_each_member's_sign": {"agree": 4, "disagree": 0}, "on_each_pair's_order": {"agree": 3, "disagree": 2, "too_close_to_tell": 1}}, "PBEsol against r²SCAN+rVV10": {"on_each_member's_sign": {"agree": 4, "disagree": 0}, "on_each_pair's_order": {"agree": 5, "disagree": 1}, "mean_difference": -21.7, "mean_absolute_difference_as_percent_of_the_mean_size": 56.6, "mean_absolute_difference_in_changes_between_members_as_percent_of_their_mean_size": 57.2}, "LDA against r²SCAN+rVV10": {"on_each_member's_sign": {"agree": 4, "disagree": 0}, "on_each_pair's_order": {"agree": 6, "disagree": 0}, "mean_difference": -18.3, "mean_absolute_difference_as_percent_of_the_mean_size": 33.3, "mean_absolute_difference_in_changes_between_members_as_percent_of_their_mean_size": 22.7}, "HSE06 against r²SCAN+rVV10": {"on_each_member's_sign": {"agree": 3, "disagree": 0}, "on_each_pair's_order": {"agree": 0, "disagree": 2, "too_close_to_tell": 1}, "mean_difference": -58.0, "mean_absolute_difference_as_percent_of_the_mean_size": 195.8, "mean_absolute_difference_in_changes_between_members_as_percent_of_their_mean_size": 109.5}}}, {"quantity": "the brookite phase's energy over the rutile one's, in meV per formula unit", "methods_and_checks": [{"for": ["n = 0"], "about": "DFT in VASP at 0 K, in small ordered cells, from structures that the learned potential PET-MAD proposed. Each functional has its own relaxations, but for HSE06, which is on the r²SCAN+rVV10 structures. Of the checks against measurements that bear on such cells, r²SCAN+rVV10 passed none and missed 1, as the members' records say. Every method here puts undoped anatase, brookite and α-PbO₂-type TiO₂ below rutile, though all three are measured to lie above it."}, {"for": ["n = 1 in 16 formula units, Ti₁₄Gd₂O₃₁", "n = 1 in 8 formula units, Ti₆Gd₂O₁₅"], "about": "DFT in VASP at 0 K, in small ordered cells, from structures that the learned potential PET-MAD proposed. Each functional has its own relaxations, but for HSE06, which is on the r²SCAN+rVV10 structures. Of the checks against measurements that bear on such cells, r²SCAN+rVV10 passed none and missed 1, as the members' records say. A doped cell is one arrangement in one shape of cell, either of which can decide the sign of a change. Every method here puts undoped anatase, brookite and α-PbO₂-type TiO₂ below rutile, though all three are measured to lie above it."}], "members": [{"member": "n = 0", "r²SCAN+rVV10": -15.7, "PBEsol": -41.3, "LDA": -31.4, "HSE06": -40.8}, {"member": "n = 1 in 16 formula units, Ti₁₄Gd₂O₃₁", "note": "As the cell repeats, its added Gd atoms form endless rows of sites under 4.7 Å apart. The rutile cell is partly rebuilt, since its framework has 1 bond that the ideal phase lacks. The brookite cell ends in a different form in each functional, so their values are for different structures, in which some distances differ by about 2.0 Å or more, even at one volume. The brookite cell is partly rebuilt, since in r²SCAN+rVV10 and PBEsol its framework has 1 bond that the ideal phase lacks. The brookite cell is partly rebuilt, since in the LDA its framework has 4 bonds that the ideal phase lacks. HSE06's energy for the brookite cell isn't for the form that r²SCAN+rVV10 kept, but for another of that functional's relaxed forms, which HSE06 puts 21 meV per formula unit lower. ", "r²SCAN+rVV10": -31.3, "PBEsol": -57.8, "LDA": -48.9, "HSE06": -71.7}, {"member": "n = 1 in 8 formula units, Ti₆Gd₂O₁₅", "note": "As the cell repeats, its added Gd atoms form endless sheets of sites under 4.7 Å apart. The brookite cell is partly rebuilt, since its framework has 6 bonds that the ideal phase lacks. The brookite cell is at the edge of what counts as that phase, since in r²SCAN+rVV10 and the LDA its bonds or its shape have changed by more than the search itself allowed. ", "r²SCAN+rVV10": -186.1, "PBEsol": -171.4, "LDA": -199.5, "HSE06": -151.8}], "agreement": {"margin": 1.5, "all methods": {"on_each_member's_sign": {"agree": 3, "disagree": 0}, "on_each_pair's_order": {"agree": 3, "disagree": 0}}, "PBEsol against r²SCAN+rVV10": {"on_each_member's_sign": {"agree": 3, "disagree": 0}, "on_each_pair's_order": {"agree": 3, "disagree": 0}, "mean_difference": -12.5, "mean_absolute_difference_as_percent_of_the_mean_size": 28.7, "mean_absolute_difference_in_changes_between_members_as_percent_of_their_mean_size": 24.2}, "LDA against r²SCAN+rVV10": {"on_each_member's_sign": {"agree": 3, "disagree": 0}, "on_each_pair's_order": {"agree": 3, "disagree": 0}, "mean_difference": -15.6, "mean_absolute_difference_as_percent_of_the_mean_size": 20.0, "mean_absolute_difference_in_changes_between_members_as_percent_of_their_mean_size": 2.5}, "HSE06 against r²SCAN+rVV10": {"on_each_member's_sign": {"agree": 3, "disagree": 0}, "on_each_pair's_order": {"agree": 3, "disagree": 0}, "mean_difference": -10.4, "mean_absolute_difference_as_percent_of_the_mean_size": 42.8, "mean_absolute_difference_in_changes_between_members_as_percent_of_their_mean_size": 43.8}}}, {"quantity": "the α-PbO₂-type phase's energy over the rutile one's, in meV per formula unit", "methods_and_checks": [{"for": ["n = 0"], "about": "DFT in VASP at 0 K, in small ordered cells, from structures that the learned potential PET-MAD proposed. Each functional has its own relaxations, but for HSE06, which is on the r²SCAN+rVV10 structures. Of the checks against measurements that bear on such cells, r²SCAN+rVV10 passed none and missed 1, as the members' records say. Every method here puts undoped anatase, brookite and α-PbO₂-type TiO₂ below rutile, though all three are measured to lie above it."}, {"for": ["n = 1 in 16 formula units, Ti₁₄Gd₂O₃₁", "n = 1 in 12 formula units, Ti₁₀Gd₂O₂₃", "n = 1 in 8 formula units, Ti₆Gd₂O₁₅"], "about": "DFT in VASP at 0 K, in small ordered cells, from structures that the learned potential PET-MAD proposed. Each functional has its own relaxations, but for HSE06, which is on the r²SCAN+rVV10 structures. Of the checks against measurements that bear on such cells, r²SCAN+rVV10 passed none and missed 1, as the members' records say. A doped cell is one arrangement in one shape of cell, either of which can decide the sign of a change. Every method here puts undoped anatase, brookite and α-PbO₂-type TiO₂ below rutile, though all three are measured to lie above it."}], "members": [{"member": "n = 0", "r²SCAN+rVV10": -26.6, "PBEsol": -22.4, "LDA": -28.5, "HSE06": -6.2}, {"member": "n = 1 in 16 formula units, Ti₁₄Gd₂O₃₁", "note": "As the cell repeats, its added Gd atoms form endless rows of sites under 4.7 Å apart. The rutile cell is partly rebuilt, since its framework has 1 bond that the ideal phase lacks. The α-PbO₂-type cell ends in another form in the LDA than in r²SCAN+rVV10 and PBEsol, so their values are for different structures, in which some distances differ by about 0.6 Å or more, even at one volume. The α-PbO₂-type cell may be better seen as another phase, since in the LDA 2 of its Ti's octahedra have twisted into trigonal prisms. The α-PbO₂-type cell is partly rebuilt, since in r²SCAN+rVV10 and PBEsol its framework has 6 bonds that the ideal phase lacks. The α-PbO₂-type cell is partly rebuilt, since in the LDA its framework has 8 bonds that the ideal phase lacks. ", "r²SCAN+rVV10": -80.8, "PBEsol": -63.1, "LDA": -84.3, "HSE06": -50.8}, {"member": "n = 1 in 12 formula units, Ti₁₀Gd₂O₂₃", "note": "As the cell repeats, its added Gd atoms form endless sheets of sites under 4.7 Å apart. The rutile cell is partly rebuilt, since its framework has 2 bonds that the ideal phase lacks. The α-PbO₂-type cell ends in another form in PBEsol than in r²SCAN+rVV10 and the LDA, so their values are for different structures, in which some distances differ by about 1.9 Å or more, even at one volume. The α-PbO₂-type cell is partly rebuilt, since in r²SCAN+rVV10 and the LDA its framework has 7 bonds that the ideal phase lacks. The α-PbO₂-type cell is partly rebuilt, since in PBEsol its framework has 2 bonds that the ideal phase lacks. HSE06's energy for the α-PbO₂-type cell isn't for the form that r²SCAN+rVV10 kept, but for another of that functional's relaxed forms, which HSE06 puts 18 meV per formula unit lower. ", "r²SCAN+rVV10": -114.5, "PBEsol": -82.3, "LDA": -112.0, "HSE06": -76.4}, {"member": "n = 1 in 8 formula units, Ti₆Gd₂O₁₅", "note": "As the cell repeats, its added Gd atoms form endless sheets of sites under 4.7 Å apart. The α-PbO₂-type cell ends in another form in the LDA than in r²SCAN+rVV10 and PBEsol, so their values are for different structures, in which some distances differ by about 0.9 Å or more, even at one volume. From some starts the learned potential relaxed the α-PbO₂-type cell into another structure, which it put about 92 meV per formula unit lower, so that cell is probably only metastable. The α-PbO₂-type cell is partly rebuilt, since in r²SCAN+rVV10 and PBEsol its framework has 5 bonds that the ideal phase lacks. The α-PbO₂-type cell is partly rebuilt, since in the LDA its framework has 4 bonds that the ideal phase lacks. ", "r²SCAN+rVV10": -149.0, "PBEsol": -117.7, "LDA": -159.8, "HSE06": -92.1}], "agreement": {"margin": 1.5, "all methods": {"on_each_member's_sign": {"agree": 4, "disagree": 0}, "on_each_pair's_order": {"agree": 6, "disagree": 0}}, "PBEsol against r²SCAN+rVV10": {"on_each_member's_sign": {"agree": 4, "disagree": 0}, "on_each_pair's_order": {"agree": 6, "disagree": 0}, "mean_difference": 21.4, "mean_absolute_difference_as_percent_of_the_mean_size": 23.0, "mean_absolute_difference_in_changes_between_members_as_percent_of_their_mean_size": 24.3}, "LDA against r²SCAN+rVV10": {"on_each_member's_sign": {"agree": 4, "disagree": 0}, "on_each_pair's_order": {"agree": 6, "disagree": 0}, "mean_difference": -3.43, "mean_absolute_difference_as_percent_of_the_mean_size": 5.0, "mean_absolute_difference_in_changes_between_members_as_percent_of_their_mean_size": 10.4}, "HSE06 against r²SCAN+rVV10": {"on_each_member's_sign": {"agree": 4, "disagree": 0}, "on_each_pair's_order": {"agree": 6, "disagree": 0}, "mean_difference": 36.4, "mean_absolute_difference_as_percent_of_the_mean_size": 39.2, "mean_absolute_difference_in_changes_between_members_as_percent_of_their_mean_size": 29.3}}}]}